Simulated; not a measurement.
{"formula": "La2NTe", "space_group": "Cccm", "property": "Bader charges", "method": {"name": "r²SCAN+rVV10, with Bader's analysis of the density", "program": "our DFT code", "known_error": "In our tests on over 100 crystals, our DFT code's and VASP's mean charges of an element differed by 0.01 e in the median, and by about 0.3 e at most, in perchlorates, where our DFT code's match a calculation with all the electrons."}, "notes": ["A Bader charge is not an oxidation state: in a salt it's usually smaller, and in an alloy it also counts how the atoms share the space.", "Our own script averages the atoms' charges, and gives any maximum of the density on a bond between two like atoms of a non-metal or metalloid to those atoms.", "The values leave out spin–orbit coupling.", "The remaining notes are on the crystal's structure and ground state.", "r²SCAN+rVV10 can choose the wrong magnetic order, or give one to a crystal that really has none."], "caution": "The crystal's structure or ground state is in some doubt; see the notes after the results.", "structure": {"cell": {"a": 5.759, "b": 13.23, "c": 5.953}, "sites": [["La", "8l", 0.2154, 0.9022, 0], ["N", "4a", 0, 0, 0.25], ["Te", "4e", 0.25, 0.25, 0]], "relaxed_in": "r²SCAN+rVV10", "starting_structure": "a calculated one from the Alexandria database"}, "values": {"mean_charges_e": {"La": 1.55, "N": -1.67, "Te": -1.31}, "mean_basin_volumes_Å3": {"La": 26.3, "N": 15.7, "Te": 43.2}, "electrons_outside_the_atoms_per_formula_unit": 0.11}, "ground_state": {"method": "r²SCAN+rVV10", "program": "our DFT code", "energy_above_hull_meV_per_atom": 24, "magnetic_order": "antiferromagnetic"}, "notes_on_the_results": {"notes": ["The density has maxima away from the nuclei, whose 0.11 electrons per formula unit belong to no atom.", "The remaining notes are on the crystal's structure and ground state.", "The crystal lies 24 meV per atom above another structure of this formula, one built by analogy with a form of La₂BiN, in space group P4/nmm.", "In r²SCAN+rVV10, a gap as narrow as this crystal's is often half the real one, or less."]}, "run_times": {"this_property": ["Our DFT code, r²SCAN+rVV10 single point with Bader charges (16 atoms, 210 k-points, spin-polarised): 42 s on 16 vCPUs (AMD EPYC)."]}}